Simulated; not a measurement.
{"formula": "ZrRhIrGa", "space_group": "I-4m2", "property": "optical response and colour of a metal", "method": {"name": "r²SCAN", "program": "dft", "known_error": "In our tests on 21 metals, its reflectance near 633 nm missed the measured one by 4 percentage points in the median, but by 19 to 28 in copper, TiN and AuAl₂, and in an earlier test by 38 in VN."}, "notes": ["The spectrum is that of independent particles, without local fields or spin–orbit coupling. The free electrons' damping isn't calculated, but taken as 0.1 eV. The transitions between bands are smeared by 0.1 eV, and their lifetimes, which would smooth peaks and dips, are left out.", "A reflectance is a flat surface's at normal incidence, and the colour is that of its mirror reflection in daylight. They and ε are means over polarisations. The film is free-standing and has that mean ε, and the sunlight is AM1.5G. The sphere is far smaller than the wavelength, and a value for a range is a mean over photon energy.", "The lowest plasmon is taken as the first energy at which ε₁ rises through zero with an ε₂ under 2, or under 5 if that zero is sharp. The strongest peak of energy loss can lie far higher. Over 8 eV ε₁ often grazes zero, so the plasmon can be many eV wide, and another zero could have counted. Its energy hasn't been tested against measurement."], "caution": "Some of these results are doubtful; see the notes after them.", "structure": {"cell": {"a": 4.218, "c": 7.045}, "sites": [["Zr", "2a", 0, 0, 0], ["Rh", "2c", 0, 0.5, 0.25], ["Ir", "2d", 0, 0.5, 0.75], ["Ga", "2b", 0, 0, 0.5]], "relaxed_in": "r²SCAN", "starting_structure": "a calculated one from the Alexandria database"}, "values": {"unscreened_plasma_energy_of_free_electrons_eV": 5.12, "least_unscreened_plasma_energy_over_polarisations_eV": 2.06, "polarisation_of_plasmon_and_onset": "along c", "lowest_plasmon_eV": 15.46, "interband_onset_eV": null, "reflectance_percent": {"450 nm": 51, "550 nm": 50, "633 nm": 47, "650 nm": 48}, "permittivity_at_633_nm": {"ε1": 16, "ε2": 18}, "interband_ε2": {"0.5 eV": 7.5, "0.75 eV": 10, "1 eV": 12, "1.25 eV": 13, "1.5 eV": 14, "2 eV": 19, "3 eV": 19, "5 eV": 15}, "colour_CIELAB": {"L*": 75, "a*": -1, "b*": -1, "C*": 1}, "sunlight_absorbed_by_an_opaque_piece_percent": 44, "daylight_through_a_10_nm_film_percent": 19, "width_of_hyperbolic_range_eV": 1.26, "absorption_of_a_small_sphere_in_water_um2_per_um3": {"400 to 700 nm": 11, "700 to 1350 nm": 3.8}, "mean_interband_ε2_from_800_to_2500_nm": 11}, "ground_state": {"method": "r²SCAN", "program": "dft", "energy_above_hull_meV_per_atom": 0, "magnetic_order": "none"}, "notes_on_the_results": {"notes": ["The free electrons' plasma energy is 5.12 eV (2.1 across c and 8.4 along c). The plasmon is given for light polarised along c, where the crystal conducts best. That polarisation's ε₁ first rises through zero at 1.94 eV, but with an ε₂ of 7.3 that is too damped to count as a plasmon. The lowest zero that is sharp, or has little loss, is the plasmon at 15.46 eV.", "Up to 8 eV, the mean ε₂ of the transitions between bands has local peaks of 24 at 2.3 eV and 17 at 4.3 eV. For light polarised along c, the ε₂ of the transitions between bands is already over 1 at 0.3 eV, the lowest energy that is looked at, so no onset is given. A clear window, in which it stays under 1 just above the plasmon, is looked for only where the plasmon lies under 5 eV.", "At 633 nm, by axis, ε is 23 + 24i across c and 0.44 + 7.5i along c. Depending on the polarisation, it reflects 53% across c and 36% along c, a contrast of 16 points by the unrounded values.", "Between 0.5 and 5 eV, a small sphere of it in water absorbs with its most prominent peak at 1.80 eV, where its cross-section for each volume is 13 μm² per μm³ and ε is −3.6 + 6.2i for the polarisation that absorbs most. By 5 eV that cross-section has risen further, to 36. The sphere's plasmon needs ε₁ near −3.5 and a small ε₂.", "From 0.46 eV to 1.72 eV the crystal is hyperbolic: ε₁ is negative for one polarisation and positive for another, and in both larger in size than ε₂. The loss matters least at 0.64 eV, where ε is 23 + 14i across c and −154 + 28i along c. Its lower end is set by the positive ε₁, and just beyond it ε is 12 + 13i across c. Its upper end is set by the negative ε₁, and just beyond it ε is −5.9 + 5.9i along c.", "Its free electrons move almost only along one direction. Such a metal often opens a gap by a Peierls distortion, which needs a larger cell or less symmetry than the relaxation allows.", "The remaining notes are on the crystal's structure and ground state.", "The crystal's relaxation began in space group F-43m with 4 atoms in the primitive cell, and didn't keep that symmetry."]}, "run_times": {"this_property": ["r²SCAN single point with independent-particle optics (4 atoms, 10×10×10 k-mesh, 65 bands, k·p interpolation between the k-points): 65 s on 4 vCPUs (Intel Xeon)."]}}